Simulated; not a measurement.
{"formula": "CuRu2O6", "space_group": "P4_2/mnm", "property": "relaxed structure and formation energy", "method": {"name": "r²SCAN", "program": "dft", "known_error": "On oxides and halides in our tests, it missed measured formation enthalpies by 0.07 eV per atom and volumes by 1% on average. Its competing phases and elements may have used any of our builds. Put on one zero, their energies agreed within 0.13 meV per atom in nine of ten, but about one magnetic run in fifty ended in another state."}, "notes": ["A learned potential took the relaxation's first steps, and DFT finished it. No distortion of lower symmetry was looked for, except any that an order of spins or orbitals brings, so the crystal may be unstable against one.", "The hull is built from a list of measured and predicted phases of these elements, in the same method. Most of those were relaxed by a learned potential and then loosely by DFT, which in a few left the potential's cell as it was.", "In our tests the cohesive energies of 22 transition metals missed by 0.4 eV per atom on average, and a compound carries its elements' errors in proportion.", "A label such as O1 counts that element's sites, in the structure's order.", "The formation energy is relative to fcc Cu, hcp Ru and O₂ molecules.", "Our list of phases has no other structure of this formula, so none was compared.", "r²SCAN binds monovalent Cu in oxides too weakly against divalent Cu and the metal, by about 0.1 eV for each Cu atom in our test against measurement. So it makes Cu₂O unstable against CuO and Cu, though the real one is stable.", "Without a U, r²SCAN can turn an insulating oxide or halide with moments into a metal.", "The calculation leaves out spin–orbit coupling, which is strong on Ru, and can change or remove the moments, and with them the order and any gap.", "r²SCAN can give a metal moments that are too large, or that the real one lacks, and can choose the wrong order."], "caution": "Some of these results are doubtful; see the notes after them.", "values": {"formation_energy_eV_per_atom": -1.004, "energy_above_hull_meV_per_atom": 0, "cohesive_energy_eV_per_atom": 4.73, "band_gap_eV": 0.0, "states_at_fermi_level_per_eV_per_atom": 0.19, "unenhanced_sommerfeld_coefficient_mJ_per_K2_per_mol_of_atoms": 0.46, "density_g_per_cm3": 6.43, "volume_Å3_per_atom": 10.37, "magnetic_order": "ferrimagnetic", "kind_of_order_is_decided_in_this_method": true, "net_moment_μB_per_formula_unit": 0.01, "dimensions_of_bonding": 3, "is_polar": false, "nearest_neighbours_Å": {"Ru–O": 1.93, "Cu–O": 2.01}, "neighbours": {"Cu": "6 O at 2.01 Å [CuO₆ octahedron, angles 79 to 101°]", "Ru": "6 O (2 at 1.93 and 4 at 1.94 Å) [RuO₆ octahedron, angles 76 to 100°]", "O1": "2 Ru at 1.94 Å and 1 Cu at 2.01 Å", "O2": "2 Ru at 1.93 and 1.94 Å and 1 Cu at 2.01 Å"}, "shortest_distances_of_other_pairs_Å": {"Cu–Ru": 2.99, "Ru–Ru": 3.05}, "lowest_mixture_of_other_formulas": [{"formula": "Cu3Ru4O12", "space_group": "Im-3", "share_of_atoms": 0.704, "formation_energy_eV_per_atom": -1.019, "structure_is_from": "Alexandria"}, {"formula": "Ru2O5", "space_group": "C2/c", "share_of_atoms": 0.259, "formation_energy_eV_per_atom": -1.031, "structure_is_from": "Alexandria"}, {"formula": "O2", "space_group": "C2/m", "share_of_atoms": 0.037, "formation_energy_eV_per_atom": -0.028, "structure_is_from": "the Materials Project"}], "energy_above_that_mixture_meV_per_atom": -18}, "structure": {"cell": {"a": 4.546, "c": 9.036}, "sites": [["Cu", "2a", 0, 0, 0], ["Ru", "4e", 0, 0, 0.3313], ["O", "4f", 0.3133, 0.3133, 0], ["O", "8j", 0.3011, 0.3011, 0.3286]], "relaxed_in": "r²SCAN", "before_relaxation": {"source": "a guess, made by putting other elements into another crystal's structure, and relaxing or resizing it with learned potentials", "space_group": "P4_2/mnm", "cell": {"a": 4.474, "c": 9.198}, "sites": [["Cu", "2a", 0, 0, 0], ["Ru", "4e", 0, 0, 0.3335], ["O", "4f", 0.3072, 0.3072, 0], ["O", "8j", 0.2974, 0.2974, 0.3258]]}}, "notes_on_the_results": {"notes": ["The states at the Fermi level are averaged over about 0.1 eV. Its bands overlap so little that this average may be what gives it most of them, so they and the Sommerfeld coefficient are only rough.", "Through its 6 O, Cu shares edges with 2 Ru, and corners with 8 Ru. Through its 6 O, Ru shares edges with 1 Cu and 1 Ru, and corners with 4 Cu and 4 Ru (Ru–O–Ru 132°).", "The relaxed crystal is itself among the listed phases, one built by analogy with a form of MgRu₂O₆.", "In its magnetic order, a distortion shifts atoms by up to 0.01 Å, which is averaged out in the structure that is given.", "It has no gap, as the valence and conduction bands overlap, by at least 0.03 eV."]}, "run_times": {"relaxation_and_ground_state": ["The learned potential PET-MAD, first guess at the structure, which DFT may not use (18 atoms): 10 s on 4 vCPUs (Intel Xeon).", "r²SCAN single point, 9 runs (18 atoms): from 8 s (144 k-points, light settings) to 50 s (144 k-points, spin-polarised, light settings) on 4 vCPUs (AMD EPYC), summing to 3.7 min.", "r²SCAN single point, 11 runs (spin-polarised): from 13 s (36 atoms, 72 k-points, light settings) to 43 s (36 atoms, 243 k-points) on 16 vCPUs (AMD EPYC), summing to 4.7 min.", "r²SCAN relaxation, 5 runs: from 9 s (18 atoms, 192 k-points, 6 steps) to 2.4 min (36 atoms, 100 k-points, spin-polarised, 13 steps) on 16 vCPUs (AMD EPYC), summing to 4.5 min.", "r²SCAN single point, 6 runs (spin-polarised, light settings): from 67 s to 4.4 min (both of those: 36 atoms, 72 k-points) on 16 vCPUs (AMD EPYC), summing to 15 min.", "r²SCAN single point, 7 runs (18 atoms, spin-polarised): from 83 s to 2.8 min (both of those: 144 k-points, light settings) on 4 vCPUs (AMD EPYC), summing to 15 min.", "r²SCAN single point with band energies, 6 runs (36 atoms, 243 k-points, spin-polarised): from 64 s (bands at 17 k-points) to 3.2 min (bands at 192 k-points) on 16 vCPUs (AMD EPYC), summing to 9.4 min.", "Together these used 10 vCPU-hours."]}}